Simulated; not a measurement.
{"formula": "BiCoSe", "space_group": "P2_13", "property": "point defect", "of": {"defect": "Sb on Se's site"}, "method": {"name": "r²SCAN supercell at one k-point, searched from several starting structures in PBEsol, corrected for its size, and set against HSE06's band edges", "program": "VASP 6.6.1, with our DFT code for the band edges and the permittivity, and pydefect 0.10.1 for the correction", "known_error": "Twenty-four acceptors' levels were 0.26 eV from measured ones on average, and mostly too deep; formation energies were 0.5 eV off for Schottky and Frenkel pairs, nearly all in halides, and a like calculation of neutral oxygen vacancies was 0.8 eV off."}, "notes": ["Charges from +1 to −1 were calculated, in a supercell of 48 atoms whose images lie 10.6 Å apart. There, at one mean-value k-point, away from Γ, VASP relaxed eight defect structures with PBEsol, and then, with r²SCAN, the best at each charge that the defect held. A relaxation stops, often at its first step in the second functional, once it is predicted to gain under 4 meV more in the first or 8 meV in the second, and that gain is counted. One that runs out of steps may have up to 50 meV left. The size correction (after Kumagai and Oba) uses a static permittivity of 35, from our DFT code's perturbation theory with r²SCAN. That functional gives this crystal a direct gap of only 0.54 eV, so the permittivity is a rough one, from a coarse k-mesh that avoids the points of high symmetry.", "This method can miss carriers that trap themselves on low-spin Co in its oxides, so it may miss one on Co here, and a shallow level may in truth be deep.", "Only the nearest neighbours are listed, so longer bonds may be left out. HSE06 may make the gap of a non-magnetic compound of Co far too wide, as it does pyrite's by over 1 eV, so levels may lie nearer one edge or both than is given. The edges' error also passes into the formation energies of charged states, and of those with a shallow or localised carrier.", "The remaining notes are on the crystal's structure and ground state.", "Without spin–orbit coupling, the gap in r²SCAN of a compound of Pb, Bi or Po can be far wider than the real one, as it is in PbTe and Bi₂Te₃.", "With spin–orbit coupling a gap in r²SCAN is usually too narrow, so it needn't be nearer the real one than the gap without.", "r²SCAN puts the magnetic metals Cr, Fe and Co too low in energy beside many of their compounds, so this crystal's energy above the hull may be too high."], "caution": "Some of these results are doubtful; see the notes after them.", "structure": {"cell": {"a": 6.133}, "sites": [["Bi", "4a", 0.3658, 0.3658, 0.3658], ["Co", "4a", 0.0172, 0.0172, 0.0172], ["Se", "4a", 0.6257, 0.6257, 0.6257]], "relaxed_in": "r²SCAN", "starting_structure": "a calculated one from the Alexandria database"}, "values": {"host_band_gap_eV": 0.82, "stable_charges": [0, -1], "transition_levels": [{"charges": "0/-1", "above_valence_band_eV": 0.01, "below_conduction_band_eV": 0.82, "kind": "shallow acceptor"}], "formation_energy_with_fermi_level_at_valence_band_top_eV": {"0": 1.15, "-1": 1.15}, "formation_energy_with_fermi_level_in_mid_gap_eV": 0.74, "growth_for_these_energies": {"favours_the_defect": "most", "chemical_potentials_from_elements_at_0_K_eV": {"Sb": -0.19, "Se": -0.72}, "in_equilibrium_with": ["the phases into which the crystal would decompose, in its place", "elemental Bi", "elemental Co", "solid Bi₂Se₃ from the Materials Project", "solid CoSb₃ from the Materials Project"]}}, "ground_state": {"method": "r²SCAN", "program": "our DFT code", "energy_above_hull_meV_per_atom": 115, "magnetic_order": "none"}, "notes_on_the_results": {"notes": ["Aligned by the mean electrostatic potential, HSE06's valence-band top lies 0.29 eV below r²SCAN's, and its conduction-band bottom 0.16 eV above r²SCAN's, whose gap is 0.37 eV with the supercell's settings. These values leave out spin–orbit coupling, which narrows the ground state's gap by 0.11 eV. Unless it is said below, a deep level stays put while those edges move, so its depth changes by that edge's shift.", "The level (0/−1) is shallow: no deeper state of its hole was found by a search that began in PBEsol, and a hydrogen-like model with a calculated band mass of 0.47 free-electron masses binds it by under 0.01 eV.", "At a charge of −1, it has 3 Co at 2.52 Å and 1 Bi at 2.85 Å, where Se had 3 Co at 2.45 Å and 1 Bi at 2.76 Å.", "These energies put the crystal 115 meV per atom above its competing phases of other formulas, so it is taken as level with them, which narrows the chemical potentials' range or fixes them.", "No growth is in equilibrium with so unstable a crystal. Its own atoms' chemical potentials are on average 0.12 eV higher than those that are used, and one element's may be many times that, which would shift the formation energies, but not the levels.", "The remaining notes are on the crystal's structure and ground state.", "Learned potentials relaxed some other structures of this formula and put them higher, and DFT didn't calculate them, so one may still be lower."]}, "run_times": {"this_property": ["Our DFT code, HSE06 single point with band energies (12 atoms, 54 k-points, bands at 3 k-points): 2.3 min on 16 vCPUs (Intel Xeon).", "Our DFT code, HSE06 single point (12 atoms, 54 k-points): 58 s on 16 vCPUs (Intel Xeon).", "Our DFT code, r²SCAN single point with band energies (12 atoms, 5×5×5 k-mesh, bands at 4 k-points): 24 s on 4 vCPUs (Intel Xeon).", "Our DFT code, r²SCAN DFPT permittivity and Born charges with their ground state (12 atoms, 32 k-points): 28 min on 4 vCPUs (Intel Xeon).", "Our DFT code, r²SCAN DFPT Γ-point phonons with their ground state (12 atoms, 32 k-points): 23 min on 16 vCPUs (Intel Xeon).", "pydefect, finite-size charge corrections, 7 runs: 2 to 3 s each on 4 vCPUs (AMD EPYC), summing to 20 s.", "Its runs, timed or not, include those on the perfect crystal, and any on an element, but not those behind its hull of competing phases."]}}